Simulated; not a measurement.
{"film": "amorphous SiO₂ of ordinary density, built by bond switching", "guest": "Rh", "method": "Plane-wave PAW DFT in our DFT code, at Γ, in fixed periodic cells with one added atom of the guest. Many starts were proposed by a learned potential, and r²SCAN found every structure here, with a cutoff of 330 eV, coarse grids and a held total spin. Energies are single points at those structures, with a free spin and the program's search for lower electronic states, in r²SCAN, r²SCAN+rVV10 and PBEsol at 570 eV, and in HSE06 and DD-PBE0 at 510 eV. (The cutoffs are smooth, and the program's warnings quote their upper ends, 10% higher.) Another method may prefer another site, spin or path than r²SCAN's. DD-PBE0 is PBE0 with 1/ε∞ of exact exchange, here 0.47. A full shell with a wide gap was tested for a magnetic state only in r²SCAN. There is no spin–orbit coupling, and no thermal or zero-point term. A cell's highest filled and lowest empty Kohn–Sham levels are given where they lie at the guest, shifted for its images, which can put them outside the gap.", "cells": "The film is modelled by 5 periodic cells, with no surface, which were chosen from 12 for a low energy and a wide gap. Each was built from chosen groups, with no dangling bond, by Wooten, Winer and Weaire's bond switching on our own rough springs, at a chosen 2.2 g/cm³, so its chemistry is assumed, and a deposited film has more defects. The learned potential PET-MAD-S 1.6 then relaxed each, with or without a brief anneal, and kept whichever of 50 or more local disturbances lowered it, and r²SCAN+rVV10 relaxed it to zero stress. This record uses 2 of them.", "check_against_measurements": "We found no measured energy of solution or charge level to check these against. Ten ions' bonds in silica, two silicate glasses and As₂Se₃ were a mean of 3.7% from those in X-ray absorption, and mostly too long, which missed our mark of 3%. The measured ions have compensating charges nearby, which these lack, and six are in a glass of another composition.", "known_errors": "Cells scatter by a median 0.14 eV, and in 10 trials another seed's first search moved the stablest energy by a mean of 0.15 eV (each about 6% of a typical one), and at worst by 0.65 eV. In cells four times as large, 9 energies at charge +1 moved by a mean of 0.02 eV (about 1%), 16 at +2 by 0.10 eV (2%), and 10 at higher charges by 0.25 eV (5%), and at worst by 0.53 eV. About a tenth of charged sites have a potential that is centred away from the guest, and can be further off. VASP's r²SCAN, at the same structures, differed from 21 energies of solution by a mean of 0.04 eV (1.5%). A search twice as hard found a site over 0.1 eV lower for 16 of 81 charges, and ended that much higher for 3. Real films have rarer and deeper sites, and other defects, than a few small cells do, and their density may differ.", "film_alone": {"atoms_in_a_cell": {"Si": 36, "O": 72}, "density_g_per_cm3": 2.27, "r²SCAN_permittivity_at_Γ_as_a_median_of_three_cells": {"static": 3.81, "optical": 2.13}, "gap_at_Γ_eV": {"r²SCAN": 6.45, "r²SCAN+rVV10": 6.32, "PBEsol": 5.72, "HSE06": 7.55, "DD-PBE0": 10.63}}, "definitions": "An energy of solution is that of moving one atom from its own crystal (fcc Rh, relaxed in each semilocal method on a dense mesh), or from the vacuum, to the lowest site found in a cell. Any electrons go to or from the middle of that method's gap. A real contact sets another Fermi level, and each eV higher adds the charge × 1 eV, so a negative energy needn't mean that the metal dissolves. A charge is the whole cell's, and needn't be the guest's oxidation state. Its images are corrected by Kumagai and Oba's scheme. Charges from −1 to +3 were tried. A learned potential relaxed over 100 starts in a cell, in its voids and its bonds, and at each charge r²SCAN relaxed the lowest few and some others. In cell 1 r²SCAN also started from low sites found there for Tl. In cell 2 r²SCAN also started from low sites found there for Ca. The guest replaces no atom, so a slow reaction with the film could end lower. A charge has values only if r²SCAN leaves no loose electron, hole or spin in the film in at least half of the cells, though the film's own bonds may take up or give a pair of electrons. A level under 0 or over the gap lies in a band. Two of the film's atoms count as bonded up to 0.33 Å over their covalent radii's sum, unless both are Si, Ge, B or P and they share two or more N, O or C neighbours. A bond is listed as broken or made only if their distance also changes by over 0.5 Å, and a metal's contacts with metals, Si or Ge aren't listed.", "stablest_charge_at_mid-gap": {"r²SCAN": "+1", "r²SCAN+rVV10": "+1", "PBEsol": "0", "HSE06": "+1", "DD-PBE0": "+1"}, "its_mean_energy_of_solution_eV": {"from_its_crystal": {"r²SCAN": 3.61, "r²SCAN+rVV10": 3.58, "PBEsol": 4.25}, "from_the_free_atom": {"r²SCAN": -1.79, "r²SCAN+rVV10": -2.21, "PBEsol": -2.43, "HSE06": -1.64, "DD-PBE0": -2.11}}, "references'_moments_μB": {"the_free_atom": 3.0}, "mean_charge_levels_over_the_valence_edge_eV": {"r²SCAN": {"+3/+2": -1.58, "+2/+1": 0.78, "+1/0": 3.33, "0/−1": 4.7}, "r²SCAN+rVV10": {"+3/+2": -1.57, "+2/+1": 0.8, "+1/0": 3.37, "0/−1": 4.66}, "PBEsol": {"+3/+2": -1.41, "+2/+1": 1.13, "+1/0": 2.35, "0/−1": 3.86}, "HSE06": {"+3/+2": -0.98, "+2/+1": 1.57, "+1/0": 4.26, "0/−1": 5.74}, "DD-PBE0": {"+3/+2": 0.41, "+2/+1": 3.15, "+1/0": 6.7, "0/−1": 8.01}}, "methods_agree_on": {"the_stablest_charge": false, "the_sign_from_its_crystal": true, "the_sign_from_the_free_atom": true}, "by_charge": {"−1": {"mean_from_its_crystal_eV": {"r²SCAN": 5.2, "r²SCAN+rVV10": 5.29, "PBEsol": 5.25}, "mean_from_the_free_atom_eV": {"r²SCAN": -0.2, "r²SCAN+rVV10": -0.5, "PBEsol": -1.42, "HSE06": 0.81, "DD-PBE0": 1.97}, "r²SCAN_lowest_sites": {"cell 1": {"from_its_crystal_eV": 5.44, "charge_correction_in_that_eV": 0.41, "film's_bonds_changed": {"broken": {"Si–O": 1}}, "neighbours_Å": "O 1.95, Si 2.18, O 2.23, Si 2.31, O 2.49", "guest's_Bader_charge_e": -0.52, "cell's_moment_μB": 0, "highest_filled_level": {"over_the_film's_valence_edge_eV": 4.74, "share_on_the_guest": 0.81}, "lowest_empty_level": {"over_the_film's_valence_edge_eV": 7.1, "share_on_the_guest": 0.31}, "atoms_within_3.6_Å_of_the_guest_xyz": "O -0.89 1.32 -1.12; Si -0.59 0.90 1.89; O -0.04 -2.03 0.91; Si -1.28 -1.91 -0.26; O -0.39 -1.79 -1.69; O -1.41 -0.36 2.61; O -2.77 -1.25 -0.13; Si -0.51 2.82 -1.29; O 0.58 1.45 2.93; O 2.29 -1.78 -1.81; O -1.72 2.10 2.11; Si 0.92 -2.58 -2.17; O 0.26 3.52 -0.02"}, "cell 2": {"from_its_crystal_eV": 4.96, "charge_correction_in_that_eV": 0.45, "film's_bonds_changed": {"broken": {"Si–O": 1}}, "neighbours_Å": "O 2.01, Si 2.18, O 2.20, Si 2.47, O 2.52", "guest's_Bader_charge_e": -0.55, "cell's_moment_μB": 0, "highest_filled_level": {"over_the_film's_valence_edge_eV": 4.78, "share_on_the_guest": 0.83}, "atoms_within_3.6_Å_of_the_guest_xyz": "O 0.01 0.65 -1.91; Si 2.05 -0.69 -0.26; O -0.38 -1.11 1.86; Si 0.50 -2.23 0.93; O -2.45 -0.06 0.59; Si -1.99 -0.86 1.92; Si -1.14 -0.09 -2.69; O 2.12 -1.92 0.86; O -0.14 -3.05 -0.35; O 2.19 -1.47 -1.69; O 2.25 2.37 -0.68; O -2.64 0.14 -2.06; O 3.47 0.16 -0.14; Si -3.41 -0.23 -0.72; O -1.09 -1.71 -2.91"}}}, "0": {"mean_from_its_crystal_eV": {"r²SCAN": 3.73, "r²SCAN+rVV10": 3.79, "PBEsol": 4.25}, "mean_from_the_free_atom_eV": {"r²SCAN": -1.68, "r²SCAN+rVV10": -2.0, "PBEsol": -2.43, "HSE06": -1.16, "DD-PBE0": -0.73}, "r²SCAN_lowest_sites": {"cell 1": {"from_its_crystal_eV": 4.08, "film's_bonds_changed": "none", "neighbours_Å": "O 2.07, O 2.23, Si 2.30", "guest's_Bader_charge_e": 0.07, "cell's_moment_μB": 1.0, "guest's_Hirshfeld_moment_μB": 0.99, "highest_filled_level": {"over_the_film's_valence_edge_eV": 3.13, "share_on_the_guest": 0.87}, "lowest_empty_level": {"over_the_film's_valence_edge_eV": 4.33, "share_on_the_guest": 0.89}, "atoms_within_3.6_Å_of_the_guest_xyz": "O 0.33 2.03 -0.23; O -0.37 -2.10 0.65; Si -0.53 1.79 1.34; O -0.80 0.83 2.68; Si 0.92 -2.97 0.07; O 2.30 -2.27 0.52; O -2.00 2.44 0.97; O 0.71 -2.96 -1.51; Si -1.32 -2.56 1.94; Si 0.52 3.18 -1.36"}, "cell 2": {"from_its_crystal_eV": 3.37, "film's_bonds_changed": {"broken": {"Si–O": 1}}, "neighbours_Å": "O 1.92, O 2.07, Si 2.20", "guest's_Bader_charge_e": -0.03, "cell's_moment_μB": 1.0, "guest's_Hirshfeld_moment_μB": 0.87, "highest_filled_level": {"over_the_film's_valence_edge_eV": 2.74, "share_on_the_guest": 0.8}, "lowest_empty_level": {"over_the_film's_valence_edge_eV": 4.22, "share_on_the_guest": 0.79}, "atoms_within_3.6_Å_of_the_guest_xyz": "O -1.16 -1.38 -0.66; O 1.53 1.36 0.29; Si 1.44 -1.59 0.46; O -0.26 2.89 -0.87; O 2.90 -0.85 0.67; Si 1.31 2.80 -0.46; Si 2.90 0.73 1.01; O 1.54 -2.65 -0.74; Si -2.18 -1.47 -1.87; O 1.17 -2.55 1.75; O -1.53 2.82 1.38; O -1.28 -2.23 2.49"}}}, "+1": {"mean_from_its_crystal_eV": {"r²SCAN": 3.61, "r²SCAN+rVV10": 3.58, "PBEsol": 4.76}, "mean_from_the_free_atom_eV": {"r²SCAN": -1.79, "r²SCAN+rVV10": -2.21, "PBEsol": -1.91, "HSE06": -1.64, "DD-PBE0": -2.11}, "r²SCAN_lowest_sites": {"cell 1": {"from_its_crystal_eV": 3.65, "charge_correction_in_that_eV": 0.4, "film's_bonds_changed": "none", "neighbours_Å": "O 2.42, O 2.42, O 2.43, O 2.47", "guest's_Bader_charge_e": 0.77, "cell's_moment_μB": 2.0, "guest's_Hirshfeld_moment_μB": 1.84, "highest_filled_level": {"over_the_film's_valence_edge_eV": 1.41, "share_on_the_guest": 0.91}, "lowest_empty_level": {"over_the_film's_valence_edge_eV": 3.5, "share_on_the_guest": 0.88}, "atoms_within_3.6_Å_of_the_guest_xyz": "O -1.52 0.44 -1.82; O -0.62 -2.29 0.45; O 1.56 -0.97 -1.59; O 0.67 2.27 0.72; O 2.98 -0.05 0.40; O -1.99 2.35 0.86; Si -2.00 -1.06 -2.29; Si -0.62 2.73 1.62; Si 3.11 -0.66 -1.10; O -2.67 -1.76 -1.03; O -0.66 -1.84 -2.77; Si 0.88 -2.22 -2.45; Si 0.61 -3.38 0.23; Si -2.21 -2.67 0.20; O -0.18 2.67 -2.30"}, "cell 2": {"from_its_crystal_eV": 3.58, "charge_correction_in_that_eV": 0.39, "film's_bonds_changed": "none", "neighbours_Å": "O 2.34, O 2.40, O 2.40, O 2.42, O 2.65", "guest's_Bader_charge_e": 0.74, "cell's_moment_μB": 2.0, "guest's_Hirshfeld_moment_μB": 1.81, "highest_filled_level": {"over_the_film's_valence_edge_eV": 1.49, "share_on_the_guest": 0.91}, "lowest_empty_level": {"over_the_film's_valence_edge_eV": 3.55, "share_on_the_guest": 0.88}, "atoms_within_3.6_Å_of_the_guest_xyz": "O 2.22 0.63 -0.40; O -0.35 1.27 2.00; O -2.36 -0.43 0.05; O -1.35 1.84 -0.78; O 1.76 -1.79 -0.84; Si -2.77 1.10 -0.41; Si 2.72 -0.58 -1.40; Si 2.77 1.52 0.88; O 1.66 2.63 1.21; Si 0.21 2.82 1.85"}}}, "+2": {"mean_from_its_crystal_eV": {"r²SCAN": 6.06, "r²SCAN+rVV10": 5.94, "PBEsol": 6.49}, "mean_from_the_free_atom_eV": {"r²SCAN": 0.65, "r²SCAN+rVV10": 0.16, "PBEsol": -0.19, "HSE06": 0.57, "DD-PBE0": 0.05}, "r²SCAN_lowest_sites": {"cell 1": {"from_its_crystal_eV": 6.01, "charge_correction_in_that_eV": 1.61, "film's_bonds_changed": "none", "neighbours_Å": "O 2.05, O 2.07, O 2.07, O 2.07", "guest's_Bader_charge_e": 1.12, "cell's_moment_μB": 1.0, "guest's_Hirshfeld_moment_μB": 0.88, "highest_filled_level": {"over_the_film's_valence_edge_eV": -1.14, "share_on_the_guest": 0.79}, "lowest_empty_level": {"over_the_film's_valence_edge_eV": 0.68, "share_on_the_guest": 0.81}, "atoms_within_3.6_Å_of_the_guest_xyz": "O -0.25 -1.85 -0.85; O -1.91 -0.27 0.75; O 0.68 0.07 -1.96; O 0.22 1.93 0.74; Si 0.26 -1.50 -2.38; Si -2.86 0.87 -0.06; Si 0.06 -3.08 0.25; O -0.95 -2.60 1.41; O -2.60 0.76 -1.64; Si 1.63 2.28 1.59; Si -2.38 -1.84 1.18; O 1.62 -2.86 0.56; O -2.38 2.32 0.40; Si -1.03 3.09 0.83; Si 0.74 1.42 -2.96; O 2.89 1.88 0.70; O -0.64 2.23 -2.69"}, "cell 2": {"from_its_crystal_eV": 6.1, "charge_correction_in_that_eV": 1.56, "film's_bonds_changed": "none", "neighbours_Å": "O 2.08, O 2.16, O 2.19, O 2.20, O 2.39", "guest's_Bader_charge_e": 1.14, "cell's_moment_μB": 1.0, "guest's_Hirshfeld_moment_μB": 0.89, "highest_filled_level": {"over_the_film's_valence_edge_eV": -1.22, "share_on_the_guest": 0.74}, "lowest_empty_level": {"over_the_film's_valence_edge_eV": 0.49, "share_on_the_guest": 0.66}, "atoms_within_3.6_Å_of_the_guest_xyz": "O 1.66 -1.10 -0.59; O -1.87 0.81 0.71; O -0.67 -1.93 -0.80; O 1.23 1.81 0.23; O -0.27 0.08 2.37; Si 0.84 -2.58 -0.44; Si -1.87 0.45 2.35; Si 2.78 -0.07 -1.37; O -1.02 2.86 -0.67; O 1.92 0.95 -2.29; Si 0.21 3.12 0.32; Si -2.38 2.16 -0.16; O 0.68 -3.03 1.09; O -0.24 2.99 1.84; Si 2.87 2.02 0.60; Si -2.15 -2.49 -1.37; O 3.50 0.74 -0.17"}}}, "+3": {"mean_from_its_crystal_eV": {"r²SCAN": 10.86, "r²SCAN+rVV10": 10.68, "PBEsol": 10.75}, "mean_from_the_free_atom_eV": {"r²SCAN": 5.45, "r²SCAN+rVV10": 4.89, "PBEsol": 4.08, "HSE06": 5.32, "DD-PBE0": 4.95}, "r²SCAN_lowest_sites": {"cell 1": {"from_its_crystal_eV": 10.79, "charge_correction_in_that_eV": 3.58, "film's_bonds_changed": "none", "neighbours_Å": "O 2.00, O 2.01, O 2.05, O 2.05, O 2.44", "guest's_Bader_charge_e": 1.46, "cell's_moment_μB": 2.0, "guest's_Hirshfeld_moment_μB": 1.5, "lowest_empty_level": {"over_the_film's_valence_edge_eV": -2.16, "share_on_the_guest": 0.65}, "atoms_within_3.6_Å_of_the_guest_xyz": "O 0.85 -0.04 -1.81; O -1.69 -0.33 1.04; O 0.33 1.82 0.88; O -0.11 -1.92 -0.71; O -1.97 0.80 -1.22; Si -2.65 0.86 0.26; Si 0.46 -1.64 -2.25; O -0.71 -2.66 1.59; Si 0.26 -3.16 0.41; Si -2.17 -1.97 1.41; Si 1.03 1.33 -2.84; Si 1.79 2.17 1.75; O -2.29 2.30 0.84; Si -0.88 3.06 1.10; O -0.34 2.18 -2.67; O 1.82 -2.90 0.66"}, "cell 2": {"from_its_crystal_eV": 10.92, "charge_correction_in_that_eV": 3.65, "film's_bonds_changed": "none", "neighbours_Å": "O 2.00, O 2.00, O 2.03, O 2.05, O 2.08", "guest's_Bader_charge_e": 1.39, "cell's_moment_μB": 0, "lowest_empty_level": {"over_the_film's_valence_edge_eV": -1.74, "share_on_the_guest": 0.62}, "atoms_within_3.6_Å_of_the_guest_xyz": "O -1.19 1.53 -0.52; O 0.21 0.33 -1.96; O -1.62 -1.19 0.27; O 1.86 0.82 -0.24; O 0.80 -1.80 0.69; Si -0.72 -2.17 1.33; Si 1.90 0.68 -1.93; Si -0.92 1.60 -2.16; O -0.82 -1.43 2.73; Si 2.84 0.82 1.20; Si -1.65 2.75 0.56; O -1.88 1.91 1.90; Si -3.31 -0.95 0.06; Si 2.43 -2.19 1.11; O 3.02 -0.74 1.53; O 2.02 1.53 2.38"}}}}, "run_times": ["the guest's starting places, by geometry alone, 2 runs: 17 to 18 s each on 4 vCPUs (Intel Xeon).", "relaxations with a learned potential, and not DFT, 20 runs (109 atoms): 4 to 28 s each on one shared H100.", "relaxations at each charge, in r²SCAN at the searches' cutoff, in our DFT code, 2 runs (109 atoms): 216 to 295 s each on one H100.", "relaxations at each charge, in r²SCAN at the searches' cutoff, in our DFT code, 12 runs (109 atoms): 115 to 1,386 s each on 4 vCPUs (AMD EPYC 9755).", "single points in r²SCAN, then r²SCAN+rVV10, then PBEsol, with the search for lower states, in our DFT code, 12 runs (108 to 109 atoms): 51 to 329 s each on 8 vCPUs (AMD EPYC, AMD EPYC 9755).", "single points in HSE06, then DD-PBE0, with the search for lower states, in our DFT code, 2 runs (108 atoms): 14 to 21 s each on one H200.", "relaxations of the film with the guest taken out, in r²SCAN at the searches' cutoff, in our DFT code, 2 runs (108 atoms): 214 to 220 s each on 4 vCPUs (AMD EPYC 9755).", "single points in HSE06, then DD-PBE0, with the search for lower states, in our DFT code, 10 runs (109 atoms): 30 to 46 s each on one H100.", "the free atom in r²SCAN, in our DFT code (1 atoms): 34 s on 8 vCPUs (AMD EPYC).", "the free atom in r²SCAN+rVV10, in our DFT code (1 atoms): 91 s on 8 vCPUs (Intel Xeon).", "the free atom in PBEsol, in our DFT code (1 atoms): 21 s on 8 vCPUs (AMD EPYC).", "the free atom in HSE06, in our DFT code (1 atoms): 59 s on 8 vCPUs (Intel Xeon).", "the free atom in DD-PBE0, in our DFT code (1 atoms): 75 s on 8 vCPUs (AMD EPYC).", "the guest's own crystal, relaxed in r²SCAN, in our DFT code (1 atoms): 12 s on 8 vCPUs (AMD EPYC).", "the guest's own crystal, relaxed in r²SCAN+rVV10, in our DFT code (1 atoms): 25 s on 8 vCPUs (Intel Xeon).", "the guest's own crystal, relaxed in PBEsol, in our DFT code (1 atoms): 13 s on 8 vCPUs (AMD EPYC)."]}